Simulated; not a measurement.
{"formula": "Y2Au2In", "space_group": "P4/mbm", "property": "orbital make-up of the electronic states", "method": {"name": "r²SCAN, with Löwdin's projections of the states", "program": "our DFT code", "known_error": "In our tests on 61 crystals, our DFT code and VASP agreed within 0.05 eV on a centre and 1 point on a share nine times in ten, but another choice of orbitals often changes a share by 10 to 60% of itself, and typically moves a centre by 0.1 eV, or by 0.3 for an early metal's d and 0.7 for a metal's p."}, "notes": ["Our DFT code projects the states on free atoms' orbitals, made orthogonal by Löwdin's method, and our own script averages over energy, so counts and shares are approximate.", "A shell's centre is the mean energy of the middle 80% of its filled states, over all its element's atoms, and its marks are the means around their 10% and 90% points. Its count includes its share of the bonds, so a formally empty shell has one too.", "Energies are from the Fermi level, and states are counted down to −12 eV, or −17 for Y 4d, In 5s and In 5p. A shell may have gaps between its marks, so its centre is a mean and needn't be a level. Weight in a distant band can pull a mark far out, and the centre too.", "Densities of states are of both spins, and are converged to about 5%, except beside narrow peaks and in dips. Those at the Fermi level are averaged over about 0.1 eV, so beside a steep edge they take in its tail.", "The rest of the states lies in shells that aren't named, such as most elements' outer s, or in no orbital, as between the atoms. Most metals' empty p shells aren't projected on, so their neighbours' counts and shares take in part of that weight.", "The d shell of Y is wide enough to take in part of the neighbours' states, so its weight in the filled states and at the Fermi level can be too high.", "These states are calculated without spin–orbit coupling, which would split Au 5d and In 5p."], "structure": {"cell": {"a": 7.919, "c": 3.731}, "sites": [["Y", "4g", 0.1697, 0.6697, 0], ["Au", "4h", 0.3717, 0.8717, 0.5], ["In", "2b", 0, 0, 0.5]], "relaxed_in": "r²SCAN", "starting_structure": "a calculated one from the Materials Project"}, "values": {"filled_shells": {"Y 4d": {"electrons_per_atom": 2.1, "centre_eV": -2.59, "lower_mark_eV": -6.0, "upper_mark_eV": -0.2}, "Au 5d": {"electrons_per_atom": 9.5, "centre_eV": -5.17, "lower_mark_eV": -6.0, "upper_mark_eV": -4.2}, "In 5s": {"electrons_per_atom": 1.3, "centre_eV": -5.55, "lower_mark_eV": -7.5, "upper_mark_eV": -2.3}, "In 5p": {"electrons_per_atom": 2.4, "centre_eV": -2.26, "lower_mark_eV": -5.7, "upper_mark_eV": -0.4}}, "states_at_the_fermi_level_per_eV_per_atom": 0.63, "mean_states_per_eV_per_atom_in_ranges_from_the_fermi_level": {"−1.5 to 0 eV": 0.55, "−0.3 to 0 eV": 0.67, "0 to 0.3 eV": 0.48, "0 to 1.5 eV": 0.53}, "shares_at_the_fermi_level_percent": {"Y 4d": 57, "In 5p": 15, "Au 5d": 4, "In 5s": 1, "the rest": 23}, "states_at_the_fermi_level_per_eV_per_atom_of_its_element": {"Y 4d": 0.9, "Au 5d": 0.069, "In 5s": 0.037, "In 5p": 0.47}}, "ground_state": {"method": "r²SCAN", "program": "our DFT code", "energy_above_hull_meV_per_atom": 0, "magnetic_order": "none"}, "notes_on_the_results": {"notes": ["Within 1.5 eV of the Fermi level the density of states, per eV and atom and averaged over about 0.1 eV, is highest (0.89) at +1.45 eV. Within 1.5 eV of the Fermi level it is lowest (0.32) at the lower end of that range."]}, "run_times": {"this_property": ["Our DFT code, r²SCAN single point with density of states (10 atoms, 250 k-points, 1,458-point k-mesh for the density of states): 18 s on 16 vCPUs (AMD EPYC)."]}}